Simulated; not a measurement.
{"formula": "CaAg6F8", "space_group": "R-3", "property": "Seebeck coefficient against doping and temperature", "of": {"carriers": "holes"}, "method": {"name": "Boltzmann equation at a constant relaxation time, on r²SCAN's bands with spin–orbit coupling", "program": "The DFT code and BoltzTraP2 26.3.1", "known_error": "In our only tests with gaps over 1 eV in r²SCAN, on three oxides and TiCoSb, whose gaps reach 2.2 eV, it fell short of all 14 measured coefficients, typically by a third."}, "notes": ["BoltzTraP2 interpolated the bands from 81 k-points that symmetry leaves distinct, and misses further points near the edges by about 1 meV.", "Each mass is that of one parabolic band with as many holes and the same conductivity or Seebeck coefficient. Those are of the holes alone, and count the undoped crystal's own among them.", "The values without an axis are for grains of all orientations side by side.", "While one sign of carrier conducts, the coefficient depends on how the relaxation time changes with energy, and not on its length. The second set of values has scattering in proportion to the density of states, which in doped crystals missed measurements by more, nearly always falling short, and sometimes had the wrong sign.", "Doping only moves the Fermi level in the static crystal's bands, which is crude at 10²¹ per cm³. Phonon drag and polarons are left out, and whether the crystal can be so doped or so heated isn't calculated.", "The remaining notes are on the crystal's structure and ground state.", "r²SCAN puts Cu's and Ag's filled d levels too high, so such a compound's gap is typically 1 to 2 eV too narrow, and can close."], "caution": "Some of these results are doubtful; see the notes after them.", "values": {"net_doping_per_cm3": [1e+18, 1e+19, 1e+20, 1e+21], "seebeck_coefficient_microvolt_per_K": {"300 K": [790, 592, 393, 194], "600 K": [809, 641, 443, 244], "900 K": [-600, 100, 468, 279]}, "seebeck_coefficient_with_scattering_by_density_of_states_microvolt_per_K": {"300 K": [757, 558, 361, 166], "600 K": [-465, 592, 427, 229], "900 K": [-592, -740, -83, 260]}, "seebeck_coefficient_by_axis_microvolt_per_K": {"a": {"300 K": [800, 602, 404, 204], "600 K": [815, 645, 447, 247], "900 K": [-596, 134, 468, 277]}, "c": {"300 K": [764, 565, 366, 166], "600 K": [786, 627, 429, 231], "900 K": [-611, 0, 469, 285]}}, "conductivity_over_relaxation_time_1e18_per_ohm_m_s": {"300 K": [0.0011, 0.011, 0.11, 0.97], "600 K": [0.00059, 0.0058, 0.058, 0.54], "900 K": [0.018, 0.0064, 0.039, 0.37]}, "conductivity_over_relaxation_time_by_axis_1e18_per_ohm_m_s": {"a": {"300 K": [0.0012, 0.012, 0.12, 1.1], "600 K": [0.00069, 0.0068, 0.067, 0.63], "900 K": [0.02, 0.0071, 0.045, 0.43]}, "c": {"300 K": [0.00089, 0.0089, 0.088, 0.75], "600 K": [0.00041, 0.004, 0.04, 0.36], "900 K": [0.016, 0.0048, 0.026, 0.25]}}, "undoped_seebeck_coefficient_microvolt_per_K": {"600 K": -851, "900 K": -576}, "undoped_seebeck_coefficient_with_scattering_by_density_of_states_microvolt_per_K": {"600 K": -825, "900 K": -536}, "undoped_seebeck_coefficient_by_axis_microvolt_per_K": {"a": {"600 K": -848, "900 K": -574}, "c": {"600 K": -857, "900 K": -579}}, "undoped_conductivity_over_relaxation_time_1e18_per_ohm_m_s": {"600 K": 0.00067, "900 K": 0.035}, "undoped_conductivity_over_relaxation_time_by_axis_1e18_per_ohm_m_s": {"a": {"600 K": 0.00071, "900 K": 0.037}, "c": {"600 K": 0.0006, "900 K": 0.031}}, "undoped_carriers_of_each_sign_per_cm3": {"600 K": 1.3e+16, "900 K": 7.1e+17}, "fermi_level_below_the_valence_band_top_eV": {"300 K": [-0.19, -0.13, -0.07, -0.01], "600 K": [-0.43, -0.32, -0.2, -0.07], "900 K": [-0.67, -0.51, -0.33, -0.15]}, "conductivity_mass_in_electron_masses": {"300 K": [26, 26, 26, 29], "600 K": [48, 48, 49, 52], "900 K": [73, 73, 73, 76]}, "seebeck_mass_in_electron_masses": {"300 K": [10, 10, 9.9, 9.1], "600 K": [7.3, 7.3, 7.3, 7.0], "900 K": [6.4, 6.4, 6.4, 6.2]}, "highest_power_factor_over_relaxation_time_1e10_W_per_m_K2_s": {"300 K": 3.7, "600 K": 3.2, "900 K": 2.9}, "doping_at_that_power_factor_per_cm3": {"300 K": 1e+21, "600 K": 1e+21, "900 K": 1e+21}, "seebeck_coefficient_at_that_power_factor_microvolt_per_K": {"300 K": 198, "600 K": 244, "900 K": 279}, "gap_of_these_bands_eV": 1.05}, "structure": {"cell": {"a": 9.761, "c": 7.941}, "sites": [["Ag", "18f", -0.006, 0.2221, 0.3642], ["Ca", "3a", 0, 0, 0], ["F", "6c", 0, 0, 0.3049], ["F", "18f", 0.0472, 0.8031, 0.1074]], "relaxed_in": "r²SCAN", "starting_structure": "a calculated one from the Alexandria database"}, "ground_state": {"method": "r²SCAN", "program": "dft", "energy_above_hull_meV_per_atom": 63, "magnetic_order": "none"}, "notes_on_the_results": {"notes": ["The undoped crystal's own electrons and holes change the coefficient by 10 μV/K or more up to 10¹⁸ per cm³ at 600 K and up to 10¹⁹ at 900 K, and the second set's often at heavier doping and lower temperature too. Those values, of which some even have their sign reversed, hang on the gap, and on giving electrons and holes the same relaxation time. r²SCAN usually makes a gap too narrow. HSE06 gives these bands a gap of 2.36 eV.", "The holes are so heavy that they may hop rather than move in bands, which the calculation assumes.", "The bands have a gap of 1.05 eV, against a gap of 1.16 eV without spin–orbit coupling.", "Within 0.3 eV of their top, the valence bands have maxima at Γ (one valley), at the zone-boundary point k = (0.5, 0, 0.5) (3 valleys, 0.08 eV lower), at a point near k = (0, 0, 0.83) (one valley, 0.19 eV lower), at Γ (one valley, 0.23 eV lower) and further off at other points. Here k is in the reciprocal axes of the conventional cell. Valleys with a barrier of under 15 meV between them count as one.", "The undoped values hang on the gap, and the coefficient above all on the assumption that electrons and holes have the same relaxation time. At 600 K they hold only for a perfect crystal, since a real one's defects can outnumber so few carriers. At 600 K the coefficient can be tens of μV/K off, since the sums count no state over 18 kT from the Fermi level. At 300 K the gap is too wide for the sums to give them.", "The highest power factor is sought among the dopings of 10¹⁷ to 10²¹ per cm³ that give the coefficient the carriers' own sign, and leave the Fermi level within 0.5 eV of the gap. At 600 and 900 K it is still rising at one of those limits."]}, "run_times": {"this_property": ["r²SCAN+SOC single point with band energies, 3 runs (15 atoms, 54 k-points): from 12 s (bands at 48 k-points) to 37 s (bands at 34 k-points) on 16 vCPUs, summing to 65 s.", "BoltzTraP2, band interpolation and Boltzmann transport (15 atoms, 21 bands, 81 irreducible k-points): 12 s on 4 vCPUs (AMD EPYC).", "BoltzTraP2, band interpolation and search for valleys (15 atoms, 21 bands, 81 irreducible k-points): 3 s on 4 vCPUs (AMD EPYC).", "Together these used 18 vCPU-minutes."]}}